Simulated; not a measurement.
{"series": "Selective deposition: Co(CO)₃(NO) [tricarbonyl(nitrosyl)cobalt] on each surface", "what_changes": "the surface", "about": "These values are gathered from the members' own records, and the series may have further members that aren't given here. A pair of members is compared in the methods that have both. The methods disagree on it if two put it in opposite orders, each by more than any stated margin, and it's otherwise too close to tell if one is within that margin. Signs are counted likewise. A percentage is null where the mean size is within the margin. Agreement between methods doesn't show that they're right.", "quantities": [{"quantity": "the whole molecule's adsorption energy, in eV", "methods_and_checks": ["Plane-wave PAW DFT on slabs in the DFT code. Learned potentials proposed the structures, r²SCAN+rVV10 converged them, and any other method is a single point on those. Energies have no zero-point terms. The fastest of the searched reactions is taken for each member, by transition-state theory at 250 °C and 10 Pa, so its sort can change along the series. No rate can exceed the gas's collisions with a site. A star marks what is bound to the surface, and an amorphous face is one small patch, whose sites may not be typical. A product can fall back until its by-product leaves, or until a further step uses it up, which is assumed to take a second. An H atom that splits off an arriving molecule on a metal is assumed not to return. This method's transition states missed our check against measurements: r²SCAN+rVV10 put 18 of 19, mostly of small molecules on silicon and metals, lower against the gas than experiments do, and was off by 0.38 eV on average (76% of their mean size, or 3.7 decades in a rate at 250 °C), and rev-vdW-DF2 by 0.30 eV (59%). A second check judged r²SCAN+rVV10's mean errors by pass marks that we fixed beforehand. Its measurements are mostly of small molecules, and its desorptions mostly of weakly bound ones, near 200 K. The 55 free-energy barriers to desorption from metals were 22% off, mostly too high, which passes, but is no better than guessing one value for all (rev-vdW-DF2 was 30% off, mostly too low, and misses). Without Au and Ag r²SCAN+rVV10's error is 32%, which would miss. The 31 on bare oxides and graphite were 18% off, which passes (rev-vdW-DF2 was 29% off, and misses). The 20 prefactors of desorption were 1.5 decades off, mostly too high, which only just passes, but is no better than guessing one value for all. The 16 free-energy barriers to a first reaction on metals were 26% off, mostly too low, which misses (rev-vdW-DF2 was 26% off, mostly too low, and misses). The 14 free-energy barriers to a layer's decomposition on metals were 51% off, mostly too high, which misses, and is no better than guessing one value for all (rev-vdW-DF2 was 50% off, and misses). The worst was four times too high, in a perfect layer that left its fragments no free site, and 3 more layers gave no value. The 10 chances that a precursor reacts at a collision were 4.2 decades off, too high in 8, which misses, and is no better than guessing one value for all (rev-vdW-DF2 was 4.0 decades off, too high in 8, and misses). About half of those references are our estimates from the dose that saturates a face, whereas the calculation is for its best site. The 12 chances that H₂ or CH₄ reacts at a collision with a metal were 1.6 decades off, too high in 12, which passes (rev-vdW-DF2 was 1.0 decades off, too high in 10, and passes). The 43 full layers' densities were 27% off, which misses. On metals the outcome was right for 42 of 43 molecules that react on heating, and 18 of 27 that leave whole, which misses. Another 5 of its slowest cases hadn't ended. No rate was checked for a precursor of Mo, Ru or Hf, on a native oxide, or for any precursor on a layer. These are calculated steps on ideal slabs, and no forecast of whether or where a film grows, even where the methods agree. A rule that we built on such steps called 22 of 50 published cases of selective deposition rightly (44%), where always saying “no selectivity” gets 25."], "members": [{"member": "amorphous SiO₂ with 4.1 OH per nm²", "r²SCAN+rVV10": -0.7, "rev-vdW-DF2": -0.58, "optB88-vdW": -0.87, "HSE06-D3(BJ)": -0.76, "ωB97M-V": -0.69}, {"member": "amorphous Si₃N₄ with 4.3 NH₂ and 4.3 NH per nm²", "r²SCAN+rVV10": -0.54, "rev-vdW-DF2": -0.42, "optB88-vdW": -0.61, "HSE06-D3(BJ)": -0.6, "ωB97M-V": -0.59}, {"member": "bare Co(0001)", "r²SCAN+rVV10": -2.68, "rev-vdW-DF2": -2.57, "optB88-vdW": -2.52}, {"member": "bare Ru(0001)", "r²SCAN+rVV10": -4.16, "rev-vdW-DF2": -3.54, "optB88-vdW": -3.35}, {"member": "bare TiN(100)", "note": "The bound molecule has a bond far longer than in the gas (Co–N, by 23%), so it's only loosely called whole.", "r²SCAN+rVV10": -2.66, "rev-vdW-DF2": -1.92, "optB88-vdW": -2.23}, {"member": "methylated amorphous SiO₂ (a model of SiOCH), with 2.8 Si–CH₃ and 1.4 OH per nm²", "r²SCAN+rVV10": -0.51, "rev-vdW-DF2": -0.41, "optB88-vdW": -0.63, "HSE06-D3(BJ)": -0.57, "ωB97M-V": -0.54}]}, {"quantity": "the energy of the fastest reaction's top, from the reactants, in eV", "methods_and_checks": ["Plane-wave PAW DFT on slabs in the DFT code. Learned potentials proposed the structures, r²SCAN+rVV10 converged them, and any other method is a single point on those. Energies have no zero-point terms. The fastest of the searched reactions is taken for each member, by transition-state theory at 250 °C and 10 Pa, so its sort can change along the series. No rate can exceed the gas's collisions with a site. A star marks what is bound to the surface, and an amorphous face is one small patch, whose sites may not be typical. A product can fall back until its by-product leaves, or until a further step uses it up, which is assumed to take a second. An H atom that splits off an arriving molecule on a metal is assumed not to return. This method's transition states missed our check against measurements: r²SCAN+rVV10 put 18 of 19, mostly of small molecules on silicon and metals, lower against the gas than experiments do, and was off by 0.38 eV on average (76% of their mean size, or 3.7 decades in a rate at 250 °C), and rev-vdW-DF2 by 0.30 eV (59%). A second check judged r²SCAN+rVV10's mean errors by pass marks that we fixed beforehand. Its measurements are mostly of small molecules, and its desorptions mostly of weakly bound ones, near 200 K. The 55 free-energy barriers to desorption from metals were 22% off, mostly too high, which passes, but is no better than guessing one value for all (rev-vdW-DF2 was 30% off, mostly too low, and misses). Without Au and Ag r²SCAN+rVV10's error is 32%, which would miss. The 31 on bare oxides and graphite were 18% off, which passes (rev-vdW-DF2 was 29% off, and misses). The 20 prefactors of desorption were 1.5 decades off, mostly too high, which only just passes, but is no better than guessing one value for all. The 16 free-energy barriers to a first reaction on metals were 26% off, mostly too low, which misses (rev-vdW-DF2 was 26% off, mostly too low, and misses). The 14 free-energy barriers to a layer's decomposition on metals were 51% off, mostly too high, which misses, and is no better than guessing one value for all (rev-vdW-DF2 was 50% off, and misses). The worst was four times too high, in a perfect layer that left its fragments no free site, and 3 more layers gave no value. The 10 chances that a precursor reacts at a collision were 4.2 decades off, too high in 8, which misses, and is no better than guessing one value for all (rev-vdW-DF2 was 4.0 decades off, too high in 8, and misses). About half of those references are our estimates from the dose that saturates a face, whereas the calculation is for its best site. The 12 chances that H₂ or CH₄ reacts at a collision with a metal were 1.6 decades off, too high in 12, which passes (rev-vdW-DF2 was 1.0 decades off, too high in 10, and passes). The 43 full layers' densities were 27% off, which misses. On metals the outcome was right for 42 of 43 molecules that react on heating, and 18 of 27 that leave whole, which misses. Another 5 of its slowest cases hadn't ended. No rate was checked for a precursor of Mo, Ru or Hf, on a native oxide, or for any precursor on a layer. These are calculated steps on ideal slabs, and no forecast of whether or where a film grows, even where the methods agree. A rule that we built on such steps called 22 of 50 published cases of selective deposition rightly (44%), where always saying “no selectivity” gets 25."], "members": [{"member": "amorphous SiO₂ with 4.1 OH per nm²", "note": "Co(CO)₃(NO) → Co(CO)₂(NO)* + CO.", "r²SCAN+rVV10": 0.89, "rev-vdW-DF2": 0.92, "optB88-vdW": 0.57, "HSE06-D3(BJ)": 0.62, "ωB97M-V": 0.4}, {"member": "amorphous Si₃N₄ with 4.3 NH₂ and 4.3 NH per nm²", "note": "Co(CO)₃(NO) → Co(CO)₂(NO)* + CO.", "r²SCAN+rVV10": 0.57, "rev-vdW-DF2": 0.62, "optB88-vdW": 0.39, "HSE06-D3(BJ)": 0.39, "ωB97M-V": 0.37}, {"member": "bare Co(0001)", "note": "Co(CO)₃(NO) → O* + C₃CoNO₃*.", "r²SCAN+rVV10": -2.26, "rev-vdW-DF2": -2.01, "optB88-vdW": -1.91}, {"member": "bare Ru(0001)", "note": "Co(CO)₃(NO) → Co(CO)₂(NO)* + CO*. Its saddle is very loose, or another motion's.", "r²SCAN+rVV10": -3.88, "rev-vdW-DF2": -3.36, "optB88-vdW": -3.27}, {"member": "bare TiN(100)", "note": "Co(CO)₃(NO) → O* + C₃CoNO₃*. The bound molecule has a bond far longer than in the gas (Co–N, by 23%), so it's only loosely called whole.", "r²SCAN+rVV10": -1.95, "rev-vdW-DF2": -1.24, "optB88-vdW": -1.65}, {"member": "methylated amorphous SiO₂ (a model of SiOCH), with 2.8 Si–CH₃ and 1.4 OH per nm²", "note": "Co(CO)₃(NO) → Co(CO)₂(NO)* + CO.", "r²SCAN+rVV10": 1.02, "rev-vdW-DF2": 1.03, "optB88-vdW": 0.8, "HSE06-D3(BJ)": 0.86, "ωB97M-V": 0.76}]}, {"quantity": "the fastest reaction's barrier from the bound molecule, in eV"}, {"quantity": "the fastest reaction's effective free-energy barrier G at 250 °C and 10 Pa, in eV, such that its rate for a site is (kT/h) exp(−G/kT)"}]}